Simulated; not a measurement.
{"about": "The threshold displacement energy is the least kinetic energy that one atom of a crystal has to be given for a defect to be left behind. It decides which ions and electrons damage the crystal in plasma etching, ion implantation and electron microscopy, and it depends strongly on the direction of the kick.", "case": "F, bonded to 2 Al, in AlF3 (α-AlF₃ structure), kicked in one direction (random direction 6, along [−0.81 −0.19 1 0.1], 79° from pointing at a bonded neighbour)", "series": ["Displacing F, bonded to 2 Al, in AlF3 (α-AlF₃ structure), as the kick's direction (indexed in hexagonal axes) changes", "Displacing an atom X, bonded to 2 A, in crystals AX3 of the α-AlF₃ structure, with the kick's direction fixed (random direction 6, along [−0.81 −0.19 1 0.1], 79° from pointing at a bonded neighbour), as the crystal changes"], "method": "Born–Oppenheimer molecular dynamics in r²SCAN, in VASP (plane waves to 450 eV, the PAW files Al_GW, F_GW_new, the Γ point alone, no spin, and Gaussian smearing of 0.1 eV), in a cell of 176 atoms at the lattice constants of r²SCAN. One atom of the relaxed crystal is given the kick, and our own velocity Verlet integrator moves the atoms on VASP's forces. Friction on the half of the atoms that lie farthest from the kick stands in for the rest of the crystal. A trajectory ends once every atom is back on a site of its own element, though not necessarily its first one, or once the damage has stopped changing. What is left is then relaxed, and counts as damage if an atom is still out of place and the cell lies over 0.5 eV above the perfect one. The kick is raised in strides of 20%, or more while no atom gets far, and the first stride that leaves damage is halved. Where an atom first went over 1.8 bonds and came back, at under two thirds of the threshold, the kicks 9.5% on either side are tried too.", "limits": "The nuclei are classical and start at rest, with no thermal or zero-point motion, which would blur the threshold. The electrons stay in their lowest state without spin, so excited states and doping play no part. The cell as a whole is neutral, though a vacancy and an interstitial in it can take opposite charges. Damage counts as lasting if it's still there at the end, however small the barrier to its healing, so much of it may not survive at room temperature. A stronger kick doesn't always leave more damage, and a narrow window of damage can be missed between the kicks that were tried, or below them.", "tests_of_the_method": "The cell's size, the friction and the rules for ending a trajectory were tested without DFT, on 180 thresholds in eight classical models of Si, diamond, SiC, GaN, CdTe, quartz and MgO, against longer runs in cells of about 4,000 atoms with no friction, and with the damage relaxed in both. Of the thresholds for any damage, 60% were the same and 86% within 20%, but 8% differed by over a factor of 1.5, and those for a vacancy and an interstitial did about as well. In the same models a search in steps of 9.5% found a lower window of damage in a tenth of the cases, a median 30% lower. The PAW files' errors at short range are from two free atoms' energy in r²SCAN, in VASP at 400 eV, less that with all electrons, in PySCF. Of 24 relaxed vacancy–interstitial pairs that were drawn at random (in Al2O3, AlN, GaAs, Ge, MgO, Si3N4, SiC, SiGe, SiO2), and run for 0.5 ps at about 250 K, 24 lasted. ", "lab_check": "In crystals of this sort these thresholds haven't been checked against measurements. In oxides, the same method's least thresholds for O came out 60% and 72% under two measured ones.", "crystal_in_r²SCAN": {"name": "AlF3 (α-AlF₃ structure)", "axes_in_which_directions_are_indexed_Å": {"a": [4.844, 0.0, 0.0], "b": [-2.422, 4.195, 0.0], "c": [0.0, 0.0, 12.475]}, "volume_per_atom_Å³": 10.56, "masses_Da": {"Al": 26.98, "F": 19.0}, "shortest_distance_between_the_supercell's_images_Å": 12.9, "the_struck_atom's_bonds_Å": {"Al": [1.8, 1.8]}, "the_struck_atom's_Bader_charge": -0.86, "mean_Bader_charges": {"Al": 2.58, "F": -0.86}}, "direction": {"name": "random direction 6, along [−0.81 −0.19 1 0.1], 79° from pointing at a bonded neighbour", "unit_vector": [-0.75, -0.641, 0.163], "atoms_near_its_line": [{"element": "Al", "ahead_Å": 0.39, "aside_Å": 1.76}, {"element": "F", "ahead_Å": 2.0, "aside_Å": 1.57}, {"element": "F", "ahead_Å": 2.38, "aside_Å": 1.71}, {"element": "F", "ahead_Å": 3.32, "aside_Å": 0.83}, {"element": "Al", "ahead_Å": 3.44, "aside_Å": 0.97}, {"element": "F", "ahead_Å": 4.51, "aside_Å": 1.78}, {"element": "F", "ahead_Å": 4.89, "aside_Å": 1.31}]}, "threshold_displacement_energy_in_r²SCAN": {"for_any_lasting_damage": {"eV": 34.2, "between_eV": [32.6, 35.7]}, "for_a_vacancy_and_an_interstitial": {"eV": 34.2, "between_eV": [32.6, 35.7]}, "about": "Each is the middle of the two kicks that it lies between. The second needs an empty site: one that is left over when as many sites as possible are each given an atom of their own, within 0.8 of their shortest bond, or 0.65 for an atom of another element that has a nearer site. In this open network, an atom with up to four neighbours also fills its first site while it keeps half of them, and has no bond to its own element. And a left-over site with up to four neighbours counts as empty only if the changes in all the atoms' coordination numbers, taken without sign and with 2 more for each bond between anions, add up to more than its own number of neighbours. Otherwise the network is taken to have only switched bonds. The second is usually sought up to three times the first, or 153 eV. The first also counts switched bonds and swapped atoms, if they cost over 0.5 eV. Either counts damage among any of the crystal's elements, and not only the struck one."}, "kicks_tried_in_r²SCAN": [{"kick_eV": 11.9, "outcome": "no damage: the crystal healed", "farthest_move_of_the_struck_atom_Å": 1.95, "most_kinetic_energy_of_another_atom_eV": 1.8, "fs": 141, "steps": 56, "drift_in_energy_as_percent_of_the_kick": 2.1}, {"kick_eV": 14.3, "outcome": "no damage: the crystal healed", "farthest_move_of_the_struck_atom_Å": 2.09, "most_kinetic_energy_of_another_atom_eV": 2.9, "fs": 242, "steps": 84, "drift_in_energy_as_percent_of_the_kick": 1.3}, {"kick_eV": 17.2, "outcome": "no damage: the crystal healed", "farthest_move_of_the_struck_atom_Å": 2.22, "most_kinetic_energy_of_another_atom_eV": 4.3, "fs": 259, "steps": 92, "drift_in_energy_as_percent_of_the_kick": -0.7}, {"kick_eV": 20.6, "outcome": "no damage: the crystal healed", "farthest_move_of_the_struck_atom_Å": 2.37, "most_kinetic_energy_of_another_atom_eV": 6.0, "fs": 279, "steps": 100, "drift_in_energy_as_percent_of_the_kick": -0.4}, {"kick_eV": 24.8, "outcome": "no damage: the crystal healed", "farthest_move_of_the_struck_atom_Å": 2.63, "most_kinetic_energy_of_another_atom_eV": 8.1, "fs": 243, "steps": 97, "drift_in_energy_as_percent_of_the_kick": -0.1}, {"kick_eV": 29.7, "outcome": "no damage: the crystal healed", "farthest_move_of_the_struck_atom_Å": 2.71, "most_kinetic_energy_of_another_atom_eV": 10.3, "fs": 224, "steps": 100, "drift_in_energy_as_percent_of_the_kick": -0.3}, {"kick_eV": 32.6, "outcome": "no damage: the crystal healed", "farthest_move_of_the_struck_atom_Å": 2.75, "most_kinetic_energy_of_another_atom_eV": 11.6, "fs": 248, "steps": 111, "drift_in_energy_as_percent_of_the_kick": 0.0}, {"kick_eV": 35.7, "outcome": "damage (empty sites: 1 F; atoms between sites or sharing one: 1 F)", "farthest_move_of_the_struck_atom_Å": 3.55, "most_kinetic_energy_of_another_atom_eV": 12.8, "stored_energy_eV": 5.48, "fs": 408, "steps": 148, "drift_in_energy_as_percent_of_the_kick": -0.2}], "course_of_the_weakest_damaging_kick_in_r²SCAN": {"kick_eV": 35.7, "columns": ["fs", "the struck atom's distance from its site, Å", "its kinetic energy, eV", "the cell's potential energy, eV"], "rows": [[2.95, 0.56, 34.52, 1.19], [4.14, 0.78, 33.46, 2.24], [5.94, 1.11, 31.21, 4.43], [9.07, 1.64, 25.95, 9.08], [13.95, 2.34, 13.46, 17.62], [20.49, 2.75, 1.51, 15.99], [30.11, 2.85, 0.71, 17.92], [44.79, 2.84, 0.1, 21.86], [69.43, 2.7, 0.34, 23.29], [103.52, 2.66, 0.55, 19.3], [151.46, 2.84, 0.18, 18.16], [229.11, 3.02, 0.35, 15.0], [342.26, 3.2, 0.13, 12.26]], "highest_potential_energy": {"eV": 24.6, "as_percent_of_the_kick": 69, "fs": 75.4, "the_struck_atom's_distance_from_its_site_Å": 2.59}, "most_kinetic_energy_of_another_atom": {"element": "F", "eV": 12.81, "fs": 19.5}, "closest_approaches_Å": {"Al–Al": 2.73, "Al–F": 1.29, "F–F": 1.28}, "error_of_the_PAW_files_for_two_free_atoms_that_close_as_percent_of_the_kick": {"Al–F": 0.1, "F–F": 0.2}}, "what_it_leaves_in_r²SCAN": {"kick_eV": 35.7, "the_struck_atom_ends": "on another site of its own element, 3.4 Å from its start", "empty_sites": [{"element": "F", "from_the_struck_atom's_site_Å": 0.0}], "atoms_out_of_place": 1, "those_atoms": [{"atom": "another F (number 52)", "moved_Å": 1.42, "nearest_site": "F", "from_that_site_Å": 1.42, "from_the_nearest_empty_site_or_its_periodic_image_Å": 5.82, "neighbours_Å": [["Al", 1.86], ["Al", 1.86]]}], "atoms_that_took_a_like_atom's_site": 3, "stored_energy_eV": 5.48, "stored_as_percent_of_the_kick": 15}, "energies_by_method": {"about": "Single points in VASP, without spin, on the r²SCAN structures from the kick of 35.7 eV, each less the perfect cell's energy in the same method. They show how far the methods agree on the energies behind the threshold, and aren't thresholds themselves.", "potential_energy_of_its_highest_frame": {"r²SCAN": {"eV": 24.6}, "PBEsol": {"eV": 23.32, "percent_over_r²SCAN": -5.2}, "RPBE": {"eV": 23.87, "percent_over_r²SCAN": -3.0}, "HSE06": {"eV": 24.8, "percent_over_r²SCAN": 0.8}, "with_other_settings": {"r²SCAN on four k-points": {"eV": 24.6, "percent_over_r²SCAN": 0.0}}, "the_methods_agree_on_its_sign": true}, "energy_stored_in_the_relaxed_damage": {"r²SCAN": {"eV": 5.48}, "PBEsol": {"eV": 5.2, "percent_over_r²SCAN": -5.0}, "RPBE": {"eV": 5.53, "percent_over_r²SCAN": 1.0}, "HSE06": {"eV": 5.49, "percent_over_r²SCAN": 0.2}, "with_other_settings": {"r²SCAN on four k-points": {"eV": 5.48, "percent_over_r²SCAN": 0.0}}, "the_methods_agree_on_its_sign": true}, "spin": "In r²SCAN, a start from parallel moments on the atoms around the damage finds no lower state with spin."}, "projectiles_from_r²SCAN's_threshold_for_any_damage": {"about": "The least energy with which each could hand a free atom of this element 34.2 eV, in one head-on collision. These aren't a real ion's thresholds: it loses energy on its way in and pushes on several atoms at once, but in a compound can hand on more by way of another element's atom.", "ions_eV": {"H": 179.0, "He": 59.5, "B": 37.0, "F": 34.2, "Ar": 39.1, "As": 53.0, "Xe": 77.4}, "electron_keV": 240.0}, "doubts": ["Some of these results are doubtful; see the notes after them."], "structures": {"about": "Lengths are in Å, positions are Cartesian, and atoms are counted from 0.", "primitive_cell": {"symbols": ["Al", "Al", "F", "F", "F", "F", "F", "F"], "cell": [[2.422, 1.3984, 4.1584], [-2.422, 1.3984, 4.1584], [0.0, -2.7967, 4.1584]], "positions": [[0.0, 0.0, 6.2376], [0.0, 0.0, 0.0], [-0.4481, -1.3984, 5.198], [1.435, 0.3111, 5.198], [-0.987, 1.0872, 5.198], [0.4481, 1.3984, 7.2772], [-1.435, -0.3111, 7.2772], [0.987, -1.0872, 7.2772]]}, "struck_atom_of_the_primitive_cell": 2, "supercell_in_primitive_vectors": [[0, 3, -2], [-2, 0, 3], [2, 1, 0]], "struck_atom_of_the_supercell": {"number": 2, "starts_at": [-5.292, -4.195, 9.356]}, "supercell_after_the_kick_of_35.7_eV": {"symbols": ["Al", "Al", "F", "F", "F", "F", "F", "F", "Al", "Al", "F", "F", "F", "F", "F", "F", "Al", "Al", "F", "F", "F", "F", "F", "F", "Al", "Al", "F", "F", "F", "F", "F", "F", "Al", "Al", "F", "F", "F", "F", "F", "F", "Al", "Al", "F", "F", "F", "F", "F", "F", "Al", "Al", "F", "F", "F", "F", "F", "F", "Al", "Al", "F", "F", "F", "F", "F", "F", "Al", "Al", "F", "F", "F", "F", "F", "F", "Al", "Al", "F", "F", "F", "F", "F", "F", "Al", "Al", "F", "F", "F", "F", "F", "F", "Al", "Al", "F", "F", "F", "F", "F", "F", "Al", "Al", "F", "F", "F", "F", "F", "F", "Al", "Al", "F", "F", "F", "F", "F", "F", "Al", "Al", "F", "F", "F", "F", "F", "F", "Al", "Al", "F", "F", "F", "F", "F", "F", "Al", "Al", "F", "F", "F", "F", "F", "F", "Al", "Al", "F", "F", "F", "F", "F", "F", "Al", "Al", "F", "F", "F", "F", "F", "F", "Al", "Al", "F", "F", "F", "F", "F", "F", "Al", "Al", "F", "F", "F", "F", "F", "F", "Al", "Al", "F", "F", "F", "F", "F", "F"], "cell": [[-7.2661, 9.7886, 4.1584], [-4.8441, -11.1869, 4.1584], [2.422, 4.1951, 12.4751]], "positions": [[-4.76, -2.56, 10.57], [-4.84, -2.77, 4.16], [-8.24, -5.88, 9.32], [-3.47, -2.54, 9.36], [-5.81, -1.82, 9.37], [-4.28, -1.24, 11.52], [-6.22, -3.15, 11.37], [-3.88, -3.86, 11.39], [-4.85, -5.61, 14.55], [-4.76, -5.8, 8.14], [-5.28, -6.98, 13.48], [-3.42, -5.27, 13.5], [-5.82, -4.49, 13.5], [-4.39, -4.22, 15.59], [-6.29, -5.88, 15.59], [-3.86, -6.72, 15.56], [-7.26, -1.38, 14.55], [-7.28, -1.4, 8.33], [-7.68, -2.78, 13.48], [-5.89, -1.03, 13.44], [-8.29, -0.31, 13.56], [-6.8, 0.02, 15.58], [-8.68, -1.73, 15.6], [-6.24, -2.46, 15.57], [-9.69, 2.79, 14.55], [-9.72, 2.79, 8.32], [-10.18, 1.41, 13.48], [-8.29, 3.12, 13.49], [-10.73, 3.92, 13.5], [-9.27, 4.22, 15.57], [-11.1, 2.48, 15.59], [-8.69, 1.72, 15.57], [-9.69, -0.01, 18.68], [-9.69, -0.02, 12.48], [-10.14, -1.41, 17.66], [-8.26, 0.31, 17.63], [-10.67, 1.08, 17.65], [-9.2, 1.39, 19.71], [-11.07, -0.31, 19.77], [-8.66, -1.07, 19.69], [0.01, -0.01, 6.24], [-0.01, -0.05, -0.03], [-0.44, -1.42, 5.2], [1.43, 0.3, 5.19], [-0.98, 1.07, 5.19], [0.47, 1.39, 7.25], [-1.43, -0.34, 7.25], [1.0, -1.1, 7.27], [-2.57, 1.54, 10.3], [-2.41, 1.38, 4.16], [-2.76, -0.08, 9.39], [-0.98, 1.69, 9.31], [-4.36, 1.53, 9.8], [-1.96, 2.86, 11.41], [-3.6, 1.15, 11.86], [-1.38, 0.4, 11.35], [-2.43, -1.39, 14.57], [-2.4, -1.41, 8.31], [-2.9, -2.79, 13.5], [-1.09, -1.05, 13.45], [-3.54, -0.32, 13.73], [-1.96, 0.01, 15.62], [-3.8, -1.76, 15.67], [-1.39, -2.48, 15.53], [-2.44, -4.32, 18.64], [-2.42, -4.19, 12.48], [-2.95, -5.68, 17.65], [-1.1, -3.96, 17.54], [-3.44, -3.16, 17.72], [-1.87, -2.92, 19.66], [-3.81, -4.54, 19.76], [-1.41, -5.35, 19.69], [-4.84, 5.58, 10.4], [-4.84, 5.6, 4.14], [-5.26, 4.16, 9.4], [-3.4, 5.93, 9.37], [-5.83, 6.66, 9.34], [-4.4, 6.99, 11.43], [-6.31, 5.3, 11.43], [-3.88, 4.52, 11.48], [-4.85, 2.85, 14.59], [-4.73, 2.73, 8.44], [-5.39, 1.46, 13.6], [-3.42, 3.15, 13.56], [-5.85, 3.92, 13.53], [-4.39, 4.23, 15.63], [-6.29, 2.55, 15.64], [-3.87, 1.74, 15.62], [-4.84, 0.02, 18.7], [-4.83, 0.15, 12.57], [-5.26, -1.41, 17.7], [-3.41, 0.32, 17.68], [-5.83, 1.1, 17.67], [-4.38, 1.4, 19.76], [-6.25, -0.3, 19.75], [-3.8, -1.04, 19.79], [-4.87, -2.78, 22.87], [-4.85, -2.82, 16.64], [-5.23, -4.16, 21.77], [-3.39, -2.31, 21.83], [-6.31, -3.08, 23.82], [-4.39, -1.38, 23.9], [-5.38, -3.99, 25.77], [-3.78, -3.86, 23.78], [-7.26, 6.98, 14.56], [-7.27, 6.99, 8.31], [-7.72, 5.58, 13.53], [-5.82, 7.28, 13.52], [-8.25, 8.01, 13.49], [-6.83, 8.39, 15.58], [-8.72, 6.68, 15.59], [-6.28, 5.9, 15.62], [-7.27, 4.2, 18.73], [-7.27, 4.21, 12.46], [-7.73, 2.8, 17.69], [-5.83, 4.5, 17.69], [-8.26, 5.28, 17.68], [-6.8, 5.58, 19.77], [-8.71, 3.88, 19.75], [-6.28, 3.1, 19.77], [-7.27, 1.39, 22.87], [-7.26, 1.42, 16.63], [-7.71, 0.01, 21.82], [-5.82, 1.67, 21.83], [-8.25, 2.48, 21.82], [-6.8, 2.77, 23.92], [-8.7, 1.1, 23.91], [-6.26, 0.31, 23.91], [0.0, 2.79, 14.54], [-0.02, 2.78, 8.31], [-0.46, 1.41, 13.52], [1.44, 3.06, 13.49], [-0.97, 3.9, 13.51], [0.46, 4.19, 15.58], [-1.44, 2.5, 15.6], [0.97, 1.72, 15.6], [-0.01, 0.0, 18.69], [-0.04, 0.03, 12.43], [-0.56, -1.38, 17.67], [1.42, 0.3, 17.66], [-1.0, 1.11, 17.7], [0.42, 1.37, 19.76], [-1.47, -0.31, 19.81], [0.95, -1.08, 19.75], [-2.43, 6.99, 14.57], [-2.42, 6.98, 8.32], [-2.87, 5.6, 13.53], [-1.0, 7.3, 13.51], [-3.41, 8.08, 13.53], [-1.95, 8.4, 15.58], [-3.85, 6.69, 15.62], [-1.42, 5.91, 15.6], [-2.41, 4.21, 18.75], [-2.42, 4.2, 12.48], [-2.86, 2.81, 17.7], [-0.98, 4.52, 17.68], [-3.42, 5.28, 17.72], [-1.92, 5.59, 19.76], [-3.84, 3.86, 19.81], [-1.43, 3.1, 19.77], [-4.82, 8.39, 18.72], [-4.84, 8.38, 12.48], [-5.32, 6.98, 17.7], [-3.46, 8.74, 17.58], [-5.91, 9.43, 17.7], [-4.41, 9.83, 19.72], [-6.22, 8.05, 19.84], [-3.72, 7.4, 19.64], [-4.88, 5.62, 22.85], [-4.85, 5.61, 16.67], [-5.31, 4.12, 21.91], [-3.92, 6.08, 21.48], [-6.11, 6.67, 22.03], [-4.41, 7.02, 23.89], [-6.23, 5.24, 23.98], [-3.73, 4.63, 23.84]]}}, "notes_on_the_results": {"doubts": ["At 35.7 eV the interstitial went so far that it ends nearer a periodic image of its vacancy than the vacancy itself."]}, "run_times": ["r²SCAN relaxation of the crystal's own cell in VASP (8 atoms): 369 s on 16 vCPUs (Intel Xeon).", "r²SCAN relaxation in VASP (176 atoms): 437 s on 32 vCPUs (Intel Xeon).", "a leg of a r²SCAN trajectory in VASP, 19 runs (176 atoms): 805 to 3,714 s each on 32 vCPUs (AMD EPYC, Intel Xeon).", "r²SCAN relaxation after a trajectory, in VASP (176 atoms): 930 s on 32 vCPUs (AMD EPYC).", "single points in VASP (r²SCAN, PBEsol, RPBE), 3 runs (176 atoms): 152 to 298 s each on 32 vCPUs (AMD EPYC, Intel Xeon).", "single point in VASP (r²SCAN), 4 runs (176 atoms): 306 to 799 s each on 32 vCPUs (AMD EPYC).", "single points in VASP (r²SCAN, HSE06), 3 runs (176 atoms): 1,225 to 1,701 s each on 32 vCPUs (AMD EPYC, Intel Xeon).", "r²SCAN single point in VASP, with Bader's charges by critic2 (176 atoms): 209 s on 32 vCPUs (AMD EPYC)."]}